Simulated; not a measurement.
{"formula": "HfPt2Zn3", "space_group": "P6/mmm", "property": "electric field gradients and quadrupole couplings", "method": {"name": "r²SCAN", "program": "dft", "known_error": "These runs use's own PAW data, which differ from the ground state's."}, "notes": ["The gradients are for atoms at rest. Vzz is the tensor's principal value of largest size. A coupling is the size of eQVzz/h, for the isotope's tabulated quadrupole moment Q (Stone, IAEA, INDC(NDS)-0833, 2021).", "Spin–orbit coupling is left out, which can move the gradients at and beside Hf and Pt. In our tests it moved some heavy elements' by next to nothing, and Bi's in Bi₂Se₃ by over half.", "We haven't compared a gradient at Pt with measurement, so the known error doesn't cover it."], "caution": "Some of these results are doubtful; see the notes after them.", "values": {"sites": {"Hf": {"Vzz_1e21_V_per_m2": 42.6, "asymmetry": 0.0, "isotope": "177Hf", "quadrupole_coupling_size_MHz": 3472, "highest_NQR_line_MHz": 744}, "Pt": {"Vzz_1e21_V_per_m2": 10.6, "asymmetry": 0.0, "Vzz_axis": "along c"}, "Zn": {"Vzz_1e21_V_per_m2": 7.5, "asymmetry": 0.69, "isotope": "67Zn", "quadrupole_coupling_size_MHz": 22.1, "highest_NQR_line_MHz": 6.16}}}, "structure": {"cell": {"a": 5.037, "c": 4.328}, "sites": [["Hf", "1a", 0, 0, 0], ["Pt", "2c", "1/3", "2/3", 0], ["Zn", "3g", 0.5, 0, 0.5]], "relaxed_in": "r²SCAN", "starting_structure": "a calculated one from the Alexandria database"}, "ground_state": {"method": "r²SCAN", "program": "dft", "energy_above_hull_meV_per_atom": 69, "magnetic_order": "none"}, "notes_on_the_results": {"notes": ["By Löwdin's projections in the DFT code, Pt's d orbitals hold 9.16 electrons, and dxy + dx²−y² − (dxz + dyz)/2 − dz² is −0.02, with z along the axis of Vzz. These counts move charge from anions to cations, so they compare only between sites with like neighbours, and to about 0.03 electron. A positive imbalance makes Vzz more positive, but uneven p orbitals, which aren't counted, often outweigh it.", "The gradient at Pt is what is left of large parts that cancel.", "At Hf and Zn, a coarser mesh of k-points may change the gradient by up to a quarter, or by 0.04 × 10²¹ V/m² where it is small."]}, "run_times": {"this_property": ["r²SCAN single point with electric field gradients (6 atoms, 4,864 k-points): 60 s on 4 vCPUs (Intel Xeon).", "r²SCAN single point with electric field gradients on a coarser k-mesh as a check (6 atoms, 2,535 k-points): 14 s on 4 vCPUs (Intel Xeon).", "r²SCAN single point (6 atoms, 1,200 k-points): 18 s on 4 vCPUs (AMD EPYC).", "Together these used 6.1 vCPU-minutes."]}}